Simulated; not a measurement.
{"formula": "HfTi5", "space_group": "P-62m", "property": "plasma frequency and Fermi velocity", "method": {"name": "r²SCAN", "program": "The DFT code and BoltzTraP2 26.3.1", "known_error": "In our tests on 28 metals, its plasma frequencies missed the measured ones by 13% in the median and were mostly too high, most of all in the magnets Fe and FeSn, at 1.7 and 2.6 times the measured."}, "notes": ["BoltzTraP2 interpolated the bands from 975 irreducible k-points. The sums over the Fermi surface are at 300 K, without spin–orbit coupling. The plasma frequency is Drude's, unscreened. All electrons are taken to have one mean free path λ, which isn't calculated. Correlations that make electrons heavier are left out."], "structure": {"cell": {"a": 5.18, "c": 4.69}, "sites": [["Hf", "1a", 0, 0, 0], ["Ti", "2c", "1/3", "2/3", 0], ["Ti", "3g", 0.3491, 0, 0.5]], "relaxed_in": "r²SCAN", "starting_structure": "a calculated one from the Open Quantum Materials Database"}, "values": {"plasma_frequency_eV": 3.3, "rms_fermi_velocity_1e5_m_per_s": 2.95, "resistivity_times_mean_free_path_1e-16_ohm_m2": 14.2}, "ground_state": {"method": "r²SCAN", "program": "dft", "energy_above_hull_meV_per_atom": 39, "magnetic_order": "none"}, "notes_on_the_results": {"notes": ["On their own k-mesh, these sums have 0.87 states per eV and atom at the Fermi level.", "The resistivity times λ is 15.1 × 10⁻¹⁶ Ω m² in the ab plane and 12.8 along c, with a harmonic mean of 14.2."]}, "run_times": {"this_property": ["r²SCAN single point with band energies, 5 runs (6 atoms, 576 k-points): from 17 s (bands at 72 k-points) to 37 s (bands at 320 k-points) on 4 vCPUs (AMD EPYC), summing to 2.3 min.", "r²SCAN single point with band energies, 2 runs (6 atoms, 576 k-points): 14 s (bands at 407 k-points) and 17 s (bands at 975 k-points) on 16 vCPUs (AMD EPYC).", "BoltzTraP2, band interpolation and Boltzmann transport, 4 runs (6 atoms): from 4 s (6 bands, 72 irreducible k-points) to 12 s (7 bands, 975 irreducible k-points) on 4 vCPUs (AMD EPYC), summing to 25 s.", "Together these used 19 vCPU-minutes."]}}